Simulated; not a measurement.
{"formula": "Ta2FePdSn2", "space_group": "I-42d", "property": "piezoelectric response", "method": {"name": "r²SCAN, from the Berry phases and stresses of strained cells, the Born charges and the vibrations at Γ, at 0 K", "program": "dft", "known_error": "In our tests of r²SCAN on three crystals like wurtzite, d₃₃ was 2 to 20% from the measured one, and a soft crystal's coefficients, or those whose electrons' and atoms' parts largely cancel, can be much further off."}, "notes": ["The coefficients are the independent ones of one domain, in Voigt's notation, with x along a and y in the plane of a and b. e is for a held strain, and d for a free crystal. Both change sign in the inverted crystal.", "The values leave out spin–orbit coupling.", "The remaining notes are on the crystal's structure and ground state.", "r²SCAN puts the magnetic metals Cr, Fe and Co too low in energy beside many of their compounds, so one that has been made can seem unstable, most of all where that element is among its competing phases.", "In an intermetallic compound, boride, carbide or silicide of a transition metal, the gap in r²SCAN can be too wide as well as too narrow."], "values": {"largest_longitudinal_e_C_per_m2": 1.36, "largest_longitudinal_d_pC_per_N": 8.9, "largest_shear_d_pC_per_N": 19.0, "size_of_hydrostatic_d_pC_per_N": 0.0, "largest_longitudinal_g_mV_m_per_N": 29.0, "largest_thickness_coupling_k2_percent": 2.3, "largest_shear_thickness_coupling_k2_percent": 6.4, "largest_clamped_film_e31f_C_per_m2": 1.59, "largest_harvesting_figure_GPa": 8.3, "e_C_per_m2": {"e14": 1.07, "e36": 1.39}, "d_pC_per_N": {"d14": 13.7, "d36": 19.0}, "elastic_constants_GPa": {"C11": 272, "C12": 123, "C13": 117, "C33": 281, "C44": 78.5, "C66": 72.9}}, "structure": {"cell": {"a": 6.09, "c": 12.065}, "sites": [["Ta", "8d", 0.2307, 0.25, 0.125], ["Fe", "4a", 0, 0, 0], ["Pd", "4b", 0, 0, 0.5], ["Sn", "8d", 0.7572, 0.25, 0.125]], "relaxed_in": "r²SCAN", "starting_structure": "a calculated one from the Open Quantum Materials Database"}, "ground_state": {"method": "r²SCAN", "program": "dft", "energy_above_hull_meV_per_atom": 71, "magnetic_order": "none"}, "notes_on_the_results": {"notes": ["The longitudinal e is largest in size along (x, y, z) = (0.58, 0.58, 0.58), at +1.36 C/m². Of that, +0.43 comes from the electrons with the atoms held, and +0.93 from the atoms' shifts.", "A plate's most nearly longitudinal thickness vibration has a coupling k² of up to 2.3%, with the plate's normal along (x, y, z) = (0.58, 0.58, 0.57). Along it, the static permittivity with the cell held is 32.6, and the stiffness against stretching is 273 GPa. A shear thickness vibration's k² is up to 6.4%, with the normal along (x, y, z) = (0.72, 0.00, 0.69). Its motion is along (x, y, z) = (0.00, 1.00, 0.00), with an e of 1.23 C/m² in size and a stiffness at zero field of 75.6 GPa. The static permittivity along that normal is 32.9.", "In a film that its substrate holds in the plane, the transverse coefficient e₃₁,f, which is the charge on its faces for a stretch in the plane, is up to 1.59 C/m² in size, with the film's normal along (x, y, z) = (0.43, 0.43, 0.80). With that normal, e₃₁,f is −1.59 C/m² for a stretch along (x, y, z) = (0.71, −0.71, 0.00), against −0.34 for one across that. Of the −1.59, −0.45 comes from the electrons with the atoms held, and −1.14 from the atoms' shifts, to which the vibration at 247 cm⁻¹ (82% Fe and 15% Sn, by kinetic energy) gives −0.80. The harvesting figure e₃₁,f²/ε is up to 8.3 GPa, with the normal along (x, y, z) = (0.44, 0.44, 0.79), where the film's relative permittivity is 34.4.", "In size, the largest longitudinal d is 8.9 pC/N, along (x, y, z) = (0.58, 0.58, 0.58). The largest voltage coefficient g of a plate with electrodes on its faces, which is d over the free crystal's permittivity, both along its normal, is 29.0 mV m/N, along (x, y, z) = (0.58, 0.58, 0.57). The largest shear coefficient of any cut is 19.0 pC/N in size, with the field along c, and the shear in the plane normal to the field. The crystal isn't polar, so an equal pressure on all sides gives no polarisation."]}, "run_times": {"this_property": ["r²SCAN DFPT Γ-point phonons, permittivity and Born charges with their ground state (12 atoms, 5×5×5 k-mesh, further k-points of its own for the field's response): 2.0 min on 16 vCPUs (Intel Xeon).", "r²SCAN single point with Berry-phase polarisation, 4 runs (12 atoms, 6×6×6 k-mesh): 51 to 80 s each on 4 vCPUs (Intel Xeon), summing to 4.4 min.", "r²SCAN single point with Berry-phase polarisation (12 atoms, 6×6×6 k-mesh): 14 s on 16 vCPUs (Intel Xeon).", "Together these used 54 vCPU-minutes."]}}